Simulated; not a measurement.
{"formula": "Pb2As2O7", "space_group": "C2/m", "property": "electric field gradients and quadrupole couplings", "method": {"name": "r²SCAN", "program": "dft", "known_error": "In our tests on 74 crystals, 83 quadrupole couplings of various elements lay typically 10% from the measured ones, and within 25% four times in five, though small ones can be far off."}, "notes": ["The gradients are for atoms at rest. Vzz is the tensor's principal value of largest size. A coupling is the size of eQVzz/h, for the isotope's tabulated quadrupole moment Q (Stone, IAEA, INDC(NDS)-0833, 2021). A site's number counts its element's sites in the structure's order.", "Spin–orbit coupling is left out, which can move the gradients at and beside Pb. In our tests it moved some heavy elements' by next to nothing, and Bi's in Bi₂Se₃ by over half.", "We haven't compared a gradient at Pb with measurement, so the known error doesn't cover it.", "The remaining notes are on the crystal's structure and ground state.", "The gap in r²SCAN is typically 20 to 30% too narrow, by our tests.", "With spin–orbit coupling a gap in r²SCAN is usually too narrow, so it needn't be nearer the real one than the gap without."], "structure": {"cell": {"a": 7.386, "b": 10.106, "c": 4.947, "beta": 100.14}, "sites": [["Pb", "4g", 0, 0.3067, 0], ["As", "4i", 0.2237, 0, 0.4277], ["O", "2c", 0, 0, 0.5], ["O", "4i", 0.3654, 0, 0.7342], ["O", "8j", 0.2444, 0.1397, 0.2556]], "relaxed_in": "r²SCAN", "starting_structure": "a calculated one, made by putting other elements into a structure from the Materials Project or the Crystallography Open Database and relaxing it with the learned potential PET-OMat"}, "values": {"sites": {"Pb": {"Vzz_1e21_V_per_m2": 9.18, "asymmetry": 0.71}, "As": {"Vzz_1e21_V_per_m2": 14.9, "asymmetry": 0.24, "Vzz_axis": "towards a neighbouring O", "isotope": "75As", "quadrupole_coupling_size_MHz": 112, "highest_NQR_line_MHz": 56.5}, "O1": {"Vzz_1e21_V_per_m2": 18.5, "asymmetry": 0.0, "isotope": "17O", "quadrupole_coupling_size_MHz": 11.5, "highest_NQR_line_MHz": 3.44}, "O2": {"Vzz_1e21_V_per_m2": 13.1, "asymmetry": 0.34, "isotope": "17O", "quadrupole_coupling_size_MHz": 8.11, "highest_NQR_line_MHz": 2.38}, "O3": {"Vzz_1e21_V_per_m2": 13.9, "asymmetry": 0.25, "isotope": "17O", "quadrupole_coupling_size_MHz": 8.61, "highest_NQR_line_MHz": 2.55}}}, "ground_state": {"method": "r²SCAN", "program": "dft", "energy_above_hull_meV_per_atom": 41, "magnetic_order": "none"}, "notes_on_the_results": {"notes": ["By Löwdin's projections, As's p orbital along the axis of Vzz holds 0.65 electrons, and the two across it 0.67 each on average. These counts move charge from anions to cations, so they compare only between sites with like neighbours, and to about 0.03 electron. In our tests an imbalance of under 0.2 electron followed the gradient poorly."]}, "run_times": {"this_property": ["r²SCAN single point with electric field gradients (11 atoms, 252 k-points): 24 s on 4 vCPUs (Intel Xeon).", "r²SCAN single point (11 atoms, 252 k-points): 31 s on 4 vCPUs (Intel Xeon).", "Together these used 3.7 vCPU-minutes."]}}